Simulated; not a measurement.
{"formula": "Ba6O5F", "space_group": "C2/m", "property": "surface energy and work function", "of": {"face": "(0 0 1)", "terminations": ["half a plane of Ba, with 3 O at 1.55 Å beneath it as cut", "half a plane of Ba, with O2F at 1.62 Å beneath it as cut"]}, "method": {"name": "r²SCAN on a slab", "program": "dft", "known_error": "In our r²SCAN tests, work functions were 0.2 eV too low on average and up to 0.7 (37 faces of 16 crystals), and five elements' mean surface energies within 21% of measurement; compounds' are untested."}, "notes": ["The surface stress is rough: in our test on one face of a metal, it went from 0.8 to 1.9 N/m with the mesh and the thickness.", "The cut leaves half of one plane on each side, and a face that ends in a whole plane can have very different values.", "The cut breaks 18.8 Ba–O (2.67 to 2.79 Å) and 3.8 Ba–F (2.84 to 2.87 Å) bonds per nm², for the two new faces together.", "The slab's two sides differ, so its energy and stress are their means, and any pair of numbers is in the order of the terminations.", "The slab is bare and stoichiometric. A learned potential (PET-OMat) chose its cut and starting positions, from which r²SCAN relaxed it, with its middle held. A reconstruction may have been missed, and no other thickness was tried."], "caution": "Some of these results are doubtful; see the notes after them.", "structure": {"cell": {"a": 6.778, "b": 11.761, "c": 6.774, "beta": 109.51}, "sites": [["Ba", "4i", 0.2412, 0, 0.7593], ["Ba", "8j", 0.2433, 0.1723, 0.2468], ["O", "2a", 0, 0, 0], ["O", "4g", 0, 0.3309, 0], ["O", "4h", 0, 0.1661, 0.5], ["F", "2d", 0, 0.5, 0.5]], "relaxed_in": "r²SCAN", "starting_structure": "a calculated one from the Alexandria database", "slab": {"atoms": 48, "thickness_A": 12.8, "surface_cell": {"a": 6.79, "b": 11.75, "gamma": 89.9}}}, "values": {"mean_surface_energy_J_per_m2": 0.58, "work_function_eV": [2.53, 2.65], "mean_tensile_surface_stress_averaged_over_directions_N_per_m": -0.1, "outer_atoms_move_out_from_slab_middle_A": [{"Ba": {"least": -0.18, "greatest": -0.05}}, {"Ba": {"least": -0.11, "greatest": 0.04}}]}, "ground_state": {"method": "r²SCAN", "program": "dft", "energy_above_hull_meV_per_atom": 24, "magnetic_order": "none"}, "notes_on_the_results": {"notes": ["Those differ slightly, which adds to the error of any difference between the runs, and can by itself fail a check.", "Another cut of this face gives 0.61 J/m², as the mean of its two sides.", "The remaining notes are on the crystal's structure and ground state.", "The ground state's Fermi level lies about 0.7 eV above a gap of about 2.4 eV, with 1 electron between them for every 12 atoms."]}, "run_times": {"this_property": ["The learned potential PET-OMat, first guess at the structure, which DFT may not use (12 atoms): 9 s on 4 vCPUs (Intel Xeon).", "The learned potential PET-OMat, screening and relaxations of candidate slabs, 3 runs (at most 112 atoms): from 39 s (1 face) to 6.5 min (17 faces) on 16 vCPUs (AMD EPYC), summing to 8.5 min.", "r²SCAN relaxation in a fixed cell, 2 runs (48 atoms, 20 k-points, cell with vacuum, 5 steps): 70 to 90 s each on 16 vCPUs.", "r²SCAN single point, 4 runs (48 atoms, cell with vacuum): from 96 s (35 k-points) to 4.3 min (40 k-points) on 16 vCPUs (AMD EPYC), summing to 11 min.", "r²SCAN single point, 3 runs: from 41 s (12 atoms, 840 k-points) to 87 s (24 atoms, 440 k-points) on 16 vCPUs, summing to 3.0 min.", "r²SCAN relaxation in a fixed cell, 2 runs (48 atoms, 24 k-points, cell with vacuum): 12 min (5 steps) and 31 min (12 steps) on 16 vCPUs.", "Together these used 18 vCPU-hours.", "These runs were for 4 cuts of its faces together."]}}